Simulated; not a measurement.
{"fragment": "SiH2CH3", "formula": "SiCH5", "face": "Mo(110)", "about": "Part of a network of reactions for the thermal atomic layer deposition of Mo on itself. The slab was cut from the crystal at rev-vdW-DF2's lattice (a = 3.149 Å), and is 6.7 Å thick, with its lowest 50% of atoms held. In rev-vdW-DF2's tests of this slab with Cl, CO and an adatom, a finer k-mesh than the energies' moved an energy of adsorption by up to 0.03 eV (1.5%), a wider cell (where the site was the same) by 0.02 eV (0.8%), and more held layers by 0.02 eV (0.9%), where the percentages are of those energies' mean size. ", "method": "Plane-wave PAW DFT. rev-vdW-DF2 made the structures and vibrations, from starts that learned potentials proposed, and r²SCAN+rVV10, optB88-vdW and RPBE are single points on those structures. optB88-vdW is close kin to rev-vdW-DF2, so their agreement shows little, and RPBE has no dispersion, so it binds large fragments too weakly. A star marks what is adsorbed. Each fragment is alone in its cell on a clean face, where a film that grows is crowded and rough. Energies are electronic, with no zero-point energy unless they say so. The slab is Mo64, with its lowest 32 atoms held, in a cell of 1.12 nm² by 25 Å, with a dipole correction. Its k-mesh is 2×2 shifted for structures and 3×3 for energies, which are extrapolated from a Gaussian smearing of 0.2 eV. Each energy had a search for lower electronic states. rev-vdW-DF2's also tested for a magnet, and the other methods have spin only where it found one. Free molecules and solids were relaxed in rev-vdW-DF2 too, in cells and meshes of their own, and each method has one cutoff for them and the slab. Atoms count as bonded within 1.22 times the sum of their covalent radii plus 0.1 Å, and hollows of different stacking aren't told apart. Wavenumbers are with the slab held still, so by the reduced mass the stretch of a bond to one of its atoms is too low, by up to about half where that atom is much the lighter.", "search": "The learned potential PET-MAD relaxed 40 starts, which were made by docking it at random sites. It then tried 16 changes to the lowest. Another learned potential relaxed 96 more starts. DFT relaxed 2 of the proposed structures.", "known_errors": ["Against 9 binding energies of H, O and small molecules on Ru, Rh and Ir, derived from measurements, the mean absolute error was 0.33 eV (29% of the mean size) in rev-vdW-DF2, 0.49 (43%) in r²SCAN+rVV10, 0.33 (29%) in optB88-vdW and 0.29 (25%) in RPBE. In rev-vdW-DF2, all of them were too strong. RPBE's error is mostly that of NH₃ and two alkanes, which it binds too weakly or not at all. In rev-vdW-DF2, 7 differences between them of over 0.2 eV (0.61 on average) were 25% off, and 100% had the right sign. So rev-vdW-DF2 missed our pass mark (0.2 eV and 25%, with differences under 50% off and 85% right in sign). Trends between faces are barely tested. No measured case had a halogen, a precursor or a large ligand, or was on Mo or a compound.", "A random 75 early fragments were searched again, about three times as hard and from another seed. In rev-vdW-DF2 that found a state over 0.1 eV lower (3% of a mean formation energy) in 6 of them, by at most 0.8 eV. The larger ones among them had had about 50 to 65 starts on PET-MAD, where later ones have 112."], "first_starts_that_became_something_else_on_PET-MAD": {"SiCH3* + 2 H*": 24, "SiHCH3* + H*": 1}, "formation_energy_eV": {"reaction": "CH4(g) + SiH4(g) → SiH2CH3* + 1.5 H2(g)", "rev-vdW-DF2": -1.98, "r²SCAN+rVV10": -2.22, "optB88-vdW": -1.84, "RPBE": -1.31, "range": "0.91 eV, 50% of their mean size (0.38 eV without RPBE)", "signs": "agree"}, "in_rev-vdW-DF2": {"bonded": "Si to 3 Mo; H to 1 Mo (×2)", "bonds_to_the_slab_Å": {"Si5–Mo(s)": [2.54, 2.54, 2.59], "H6–Mo(s)": [1.86], "H7–Mo(s)": [1.86]}, "own_bonds_Å": {"C1–H2": 1.1, "C1–H3": 1.1, "C1–H4": 1.1, "C1–Si5": 1.88, "Si5–H6": 1.72, "Si5–H7": 1.72}, "bader_charge_e": -0.47, "bader_charges_e": {"C1": -0.71, "H2": 0.03, "H3": 0.03, "H4": 0.03, "Si5": 1.25, "H6": -0.55, "H7": -0.55}, "work_function_eV": {"clean": 4.84, "with_it": 4.43}, "d_band_centre_of_the_bonded_atoms_when_clean_eV": -0.21, "largest_move_of_a_slab_atom_Å": 0.09, "wavenumbers_cm-1": "62 105 125 164 234 263 312 323 700 733 755 1009 1012 1225 1396 1399 1460 1467 2946 3027 3034", "structure_Å": "C1 0.00 0.00 3.83; H2 -0.07 -1.04 4.17; H3 -0.82 0.57 4.29; H4 0.96 0.42 4.17; Si5 -0.09 0.07 1.95; H6 -1.73 -0.45 1.82; H7 -0.14 1.78 1.82; Mo(s) 1.36 -0.96 0.07; Mo(s) 0.40 1.66 0.04; Mo(s) -1.43 -0.93 0.04"}, "run_times": ["a search for a fragment's poses with the learned potential PET-MAD (71 atoms): 267 s on 16 vCPUs (Intel Xeon).", "relaxations with a learned potential, and not DFT (71 atoms): 14 s on one shared H100.", "rev-vdW-DF2 relaxation of a slab, 3 runs (64 to 71 atoms): 29 to 142 s each on 16 vCPUs (AMD EPYC, Intel Xeon).", "rev-vdW-DF2 single point on a slab, with a search for lower electronic states, 3 runs (64 to 71 atoms): 20 to 321 s each on 16 vCPUs (AMD EPYC).", "r²SCAN+rVV10 single point on a slab, with a search for lower electronic states, 2 runs (64 to 71 atoms): 152 to 166 s each on 16 vCPUs (AMD EPYC).", "optB88-vdW single point on a slab, with a search for lower electronic states, 2 runs (64 to 71 atoms): 41 to 173 s each on 16 vCPUs (AMD EPYC, Intel Xeon).", "RPBE single point on a slab, with a search for lower electronic states, 2 runs (64 to 71 atoms): 35 to 45 s each on 16 vCPUs (AMD EPYC).", "rev-vdW-DF2 force constants of an adsorbate by finite differences in the DFT code, 2 runs (71 atoms): 817 to 979 s each on 16 vCPUs (Intel Xeon)."]}